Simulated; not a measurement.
{"formula": "Zr5In4Al", "space_group": "P4/mmm", "property": "Bader charges", "method": {"name": "r²SCAN, with Bader's analysis of the density", "program": "our DFT code", "known_error": "In our tests on over 100 crystals, our DFT code's and VASP's mean charges of an element differed by 0.01 e in the median, and by about 0.3 e at most, in perchlorates, where our DFT code's match a calculation with all the electrons."}, "notes": ["A Bader charge is not an oxidation state: in a salt it's usually smaller, and in an alloy it also counts how the atoms share the space.", "Our own script averages the atoms' charges, and gives any maximum of the density on a bond between two like atoms of a non-metal or metalloid to those atoms.", "Electrons between the atoms, as in an electride, count as an atom's unless the density has a maximum there."], "structure": {"cell": {"a": 3.12, "c": 21.995}, "sites": [["Zr", "1a", 0, 0, 0], ["Zr", "2g", 0, 0, 0.2026], ["Zr", "2g", 0, 0, 0.4098], ["In", "2h", 0.5, 0.5, 0.1016], ["In", "2h", 0.5, 0.5, 0.3053], ["Al", "1d", 0.5, 0.5, 0.5]], "relaxed_in": "r²SCAN", "starting_structure": "a calculated one from the Alexandria database"}, "values": {"mean_charges_e": {"Zr": 0.85, "In": -0.85, "Al": -0.83}, "mean_basin_volumes_Å3": {"Zr": 18.3, "In": 25.4, "Al": 21.1}}, "ground_state": {"method": "r²SCAN", "program": "our DFT code", "energy_above_hull_meV_per_atom": 11, "magnetic_order": "none"}, "run_times": {"this_property": ["Our DFT code, r²SCAN single point with Bader charges (10 atoms, 484 k-points): 21 s on 4 vCPUs (AMD EPYC)."]}}